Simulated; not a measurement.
{"formula": "Ni6GaSn", "space_group": "P4/mmm", "property": "magnetocrystalline anisotropy and orbital moments", "method": {"name": "r²SCAN with spin–orbit coupling, in the projected form, by second variation, summed by tetrahedra, without the spins' canting", "program": "dft", "known_error": "On 20 ferromagnetic metals in our tests, given their measured structures and orders, it had the measured easy direction for 16 and the anisotropy constant within a factor of two for 10, but another order can reverse its sign. r²SCAN has no unique form for spins that can tilt. On 60 random magnets with small cells, in the DFT code but with smearing, older PAW data and coarser k-meshes, the spin–orbit part in its multicollinear form, which we trust less, differed from the projected form's by a median of 21%, and had the other sign for 6."}, "notes": ["The anisotropy is for 0 K, and includes the dipolar energy. We haven't tested the orbital moments against measurements.", "The remaining notes are on the crystal's structure and ground state.", "r²SCAN can give a metal moments that are too large, or that the real one lacks, and can choose the wrong order."], "caution": "The crystal's structure or ground state is in some doubt; see the notes after the results.", "structure": {"cell": {"a": 3.631, "c": 7.177}, "sites": [["Ni", "1a", 0, 0, 0], ["Ni", "1b", 0, 0, 0.5], ["Ni", "4i", 0, 0.5, 0.2369], ["Ga", "1c", 0.5, 0.5, 0], ["Sn", "1d", 0.5, 0.5, 0.5]], "relaxed_in": "r²SCAN", "starting_structure": "a calculated one, made by putting other elements into a structure from the Materials Project or the Crystallography Open Database and relaxing it with the learned potential PET-OMat"}, "values": {"anisotropy_constant_MJ_per_m3": -0.2, "anisotropy_energy_meV_per_magnetic_atom": -0.024, "easy_plane_at_right_angles_to": "c", "direction_is_clear_of_the_k_point_error": true, "orbital_moments_μB": {"spins along c": {"Ni1": 0.027, "Ni3": 0.02}, "spins along a": {"Ni1": 0.038, "Ni3": 0.018}}}, "ground_state": {"method": "r²SCAN", "program": "dft", "energy_above_hull_meV_per_atom": 9, "magnetic_order": "antiferromagnetic", "kind_of_order_is_decided_in_this_method": false}, "notes_on_the_results": {"notes": ["In the calculated order, spins are parallel out to 3.63 Å, and opposed in all of the Ni3–Ni3 pairs at 3.78 Å and in none at 4.26 Å. An element's sites are numbered as they come in the structure. The real crystal's pattern can be another.", "Spin–orbit coupling is added to the collinear state by second variation. In r²SCAN the spin moments within atomic spheres are Ni1 ±0.53, Ni3 ±0.31 μB.", "The spins lie in the plane at right angles to c. Along c they cost 0.0240 meV per magnetic atom more, so K = −0.204 MJ/m³, to within about 0.054 from the k-points and how they are summed.", "In meV per magnetic atom, the energy along a less that along c is made of −0.0148 from spin–orbit coupling in second variation with smearing, −0.0073 from removing the smearing and −0.0019 from the dipolar fields between the atoms (without a sample's shape). Half the change in each element's spin–orbit energy is Ni −0.0123, Ga −0.0009, Sn −0.0004. That splits what two elements cause together equally between them, and would add up to the first part if second order were exact.", "Orbital moments are means over a site's atoms, projected on orthogonalised (Löwdin) atomic orbitals, in second variation, and positive where parallel to the atom's spin.", "The dipolar part is summed over the spin density of the run without spin–orbit coupling. It leaves out each atom's field on itself, taking an atom to be all the points that lie nearest to it.", "In its projected form, r²SCAN sees the spin density only along the direction that is being tested, so a tilt of the spins away from that direction has no exchange field. Symmetry lets the spins cant when they lie along some of these directions. The projected form leaves out the energy of that canting, which can exceed the whole anisotropy, and reverse its sign.", "The finest k-mesh has 1,600 points. The directions' energies are summed on it by tetrahedra, which have no smearing but converge more slowly with the k-mesh. The density, the spin and orbital moments and the elements' shares have a Gaussian smearing of 0.1 eV. The PAW data and the cutoff, of 528 eV, are the defaults of the DFT code.", "The remaining notes are on the crystal's structure and ground state.", "The magnetic order is undecided, since the lowest states are too close to rank with confidence."]}, "run_times": {"this_property": ["r²SCAN single point (16 atoms, 200 k-points, spin-polarised): 26 s on 8 vCPUs (Intel Xeon).", "NumPy and SciPy, dipolar sum over the spin density: 7 s on 8 vCPUs (Intel Xeon).", "r²SCAN single point with force-theorem magnetic anisotropy, continued from the converged state (16 atoms, 200 k-points, 1,600-point k-mesh for the non-self-consistent bands, spin-polarised): 4.1 min on 8 vCPUs (Intel Xeon).", "Together these used 37 vCPU-minutes."]}}